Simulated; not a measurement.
{"formula": "SrV2O6", "space_group": "C2/m", "property": "point defect", "of": {"defect": "interstitial H"}, "method": {"name": "r²SCAN supercell at one k-point, searched from several starting structures in PBEsol, corrected for its size, and set against HSE06's band edges", "program": "VASP 6.6.1, with our DFT code for the band edges and the permittivity, and pydefect 0.10.1 for the correction"}, "notes": ["Charges from +1 to −1 were calculated, in a supercell of 72 atoms whose images lie 9.8 Å apart. There, at one mean-value k-point, away from Γ, VASP relaxed eleven defect structures with PBEsol, and then, with r²SCAN, the best at each charge that the defect held. A relaxation stops, often at its first step in the second functional, once it is predicted to gain under 4 meV more in the first or 8 meV in the second, and that gain is counted. One that runs out of steps may have up to 50 meV left. The size correction (after Kumagai and Oba) uses a static permittivity of 9 to 32 by axis.", "Only its likeliest places were calculated, so a lower one may have been missed. Only the nearest neighbours are listed, so longer bonds may be left out.", "The remaining notes are on the crystal's structure and ground state.", "In our tests on thirteen oxides of pentavalent V, the gap in r²SCAN was from 13% narrower than the measured one to 30% wider, and more often wider."], "caution": "Some of these results are doubtful; see the notes after them.", "values": {"stable_charges": null, "transition_levels": null, "formation_energy_with_fermi_level_at_valence_band_top_eV": null, "formation_energy_with_fermi_level_in_mid_gap_eV": null}, "structure": {"cell": {"a": 9.298, "b": 3.635, "c": 7.397, "beta": 109.35}, "sites": [["Sr", "2a", 0, 0, 0], ["V", "4i", 0.1858, 0, 0.6307], ["O", "4i", 0.0244, 0, 0.6794], ["O", "4i", 0.3019, 0, 0.4355], ["O", "4i", 0.3184, 0, 0.8488]], "relaxed_in": "r²SCAN", "starting_structure": "a calculated one from the Alexandria database"}, "ground_state": {"method": "r²SCAN", "program": "our DFT code", "energy_above_hull_meV_per_atom": 33, "magnetic_order": "none"}, "notes_on_the_results": {"notes": ["The band edges are HSE06's, by our DFT code, 4.0 eV apart. Aligned by the mean electrostatic potential, HSE06's valence-band top lies 0.67 eV below r²SCAN's, and its conduction-band bottom 0.52 eV above r²SCAN's, whose gap is 2.80 eV with the supercell's settings. Unless it is said below, a deep level stays put while those edges move, so its depth changes by that edge's shift.", "The defect's levels aren't settled, since the perfect crystal itself gains by the distortion that the defect sets off.", "What follows is what came out all the same, and none of it is settled. Started from the distortion around one of the defect's states, the perfect supercell falls by 0.14 eV in PBEsol, and each state's energy may hold a gain of that kind. As the Fermi level rises through the gap, the defect's charge goes from +1 to 0. (+1/0) lies 2.78 eV above the valence-band top and 1.22 eV below the conduction-band bottom.", "At a charge of +1, it has 1 O at 0.98 Å. At a charge of 0, with one unpaired electron and 77% of the atoms' spin on one V, it has 1 O at 0.98 Å.", "Formation energy, not settled: −0.47 eV with the Fermi level in mid-gap (−2.46 eV at the valence-band top and 0.31 eV at the conduction-band bottom), under the conditions of growth that favour the defect most, with a chemical potential, counted from the element at 0 K, of −0.93 eV for H, in equilibrium with solid V₂O₅ from our own calculations, solid Sr₂V₂O₇, solid H₂O from the Materials Project and solid SrV₆O₁₅ from the Materials Project. Steam and other gaseous compounds are counted only as solids at 0 K, so in a crystal that hydrogen reduces easily the true energy is higher. Where the energy is below zero, the defect would form until it had moved the Fermi level. These energies put the crystal 29 meV per atom above its competing phases of other formulas, which is within the functional's error, so it is taken as level with them, which narrows the chemical potentials' range or fixes them. From H₂ gas at 1000 K and 1 bar, whatever else that would form, H⁺ costs −2.69 eV with the Fermi level at the valence-band top.", "At a charge of 0 the defect can capture a hole from the valence-band top, which frees 2.78 eV. Its luminescence isn't settled, since its levels aren't, so these numbers are only for information. The atoms then move, by 2.7 amu^½ Å in mass-weighted distance, and give 0.81 eV to phonons, so the emission peaks at 1.97 eV. Of that relaxation, 0.28 eV is the correction for the cell's size, mostly for the ions' polarisation beyond it. The motion and its forces are only those within the cell. By the forces that set off that motion, the phonons' mean energy is 80 meV, and so the Huang–Rhys factor is 10. That makes the band 0.60 eV wide at half its height in the cold, and 0.63 eV at 300 K. The two states' parabolas cross 1.2 eV up, which is the classical barrier to capture without light. Any error in HSE06's gap passes into these energies.", "The remaining notes are on the crystal's structure and ground state.", "The crystal lies 33 meV per atom above another structure of this formula, a measured one (COD 1540209) in space group Pnma."], "on_the_method": {"known_error": "This sort of defect wasn't checked systematically, but donors' levels deeper than 0.1 eV were 0.4 eV from measured ones on average, and anion vacancies' 0.6 eV; formation energies were 0.5 eV off for Schottky and Frenkel pairs, nearly all in halides, and a like calculation of neutral oxygen vacancies was 0.8 eV off."}}, "run_times": {"this_property": ["Our DFT code, r²SCAN single point (9 atoms, 100 k-points): 10 s on 4 vCPUs (Intel Xeon).", "Our DFT code, HSE06 single point with band energies (9 atoms, 100 k-points, bands at 2 k-points): 44 s on 16 vCPUs (AMD EPYC).", "Our DFT code, r²SCAN single point with band energies (9 atoms, 192 k-points, bands at 4 k-points): 12 s on 4 vCPUs (Intel Xeon).", "Our DFT code, r²SCAN DFPT Γ-point phonons, permittivity and Born charges with their ground state (9 atoms, 120 k-points, further k-points of its own for the field's response): 17 s on 16 vCPUs (AMD EPYC).", "pydefect, finite-size charge corrections, 13 runs: 2 to 3 s each on 4 vCPUs, summing to 28 s.", "Its runs, timed or not, include those on the perfect crystal, and any on an element, but not those behind its hull of competing phases."]}}